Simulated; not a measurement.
{"formula": "Ag2HgF5", "space_group": "C2/c", "property": "band gap", "method": {"name": "HSE06, without phonons or spin–orbit coupling", "program": "dft", "known_error": "In our tests HSE06 left no gap in two magnets that are measured to have one of about 1 eV or more."}, "notes": ["The calculation keeps the crystal's symmetry, so it could miss a gap that needs orbitals or charges to order, or atoms to pair.", "The remaining notes are on the crystal's structure and ground state.", "Without a U, r²SCAN can turn an insulating oxide or halide with moments into a metal.", "r²SCAN can give a metal moments that are too large, or that the real one lacks, and can choose the wrong order."], "caution": "The crystal's structure or ground state is in some doubt; see the notes after the results.", "values": {"band_gap_eV": 0.0, "sizes_of_the_largest_moments_within_atomic_spheres_μB": {"Ag": 0.32, "F": 0.12}}, "structure": {"cell": {"a": 14.629, "b": 5.566, "c": 5.918, "beta": 91.8}, "sites": [["Ag", "8f", 0.0729, 0.238, 0.5474], ["Hg", "4c", 0.25, 0.25, 0], ["F", "4e", 0, 0.0528, 0.25], ["F", "8f", 0.1067, 0.4421, 0.8519], ["F", "8f", 0.1905, 0.0428, 0.3171]], "relaxed_in": "r²SCAN", "starting_structure": "a calculated one from the Alexandria database"}, "ground_state": {"method": "r²SCAN", "program": "dft", "energy_above_hull_meV_per_atom": 29, "band_gap_eV": 0.0, "band_gap_with_spin_orbit_eV": 0.0, "magnetic_order": "antiferromagnetic", "kind_of_order_is_decided_in_this_method": false}, "notes_on_the_results": {"notes": ["The bands touch, cross or nearly do, so any gap is under 0.05 eV.", "The band edges aren't followed once the gap has closed, so how far the bands overlap or have crossed is unknown.", "The remaining notes are on the crystal's structure and ground state.", "The magnetic order is undecided, since the lowest states are too close to rank with confidence."]}, "run_times": {"this_property": ["HSE06 single point with band energies, 2 runs (32 atoms, 36 k-points, bands at 12 k-points, spin-polarised): 3.0 to 5.6 min each on 32 vCPUs (Intel Xeon).", "PBEsol+U single point, 2 runs (32 atoms, 8 k-points, spin-polarised): 21 to 24 s each on 4 vCPUs (Intel Xeon).", "PBEsol+U search for the lowest filling of the orbitals (32 atoms, 8 k-points, spin-polarised, light settings): 44 s on 4 vCPUs (Intel Xeon).", "Together these used 4.7 vCPU-hours."]}}